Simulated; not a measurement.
{"formula": "K2Zn2TeO6", "space_group": "C2/m", "property": "effective masses", "method": {"name": "r²SCAN without spin–orbit coupling or phonons, as the bare bands' conductivity masses, averaged over each edge's carriers at 300 K", "program": "The DFT code and BoltzTraP2 26.3.1", "known_error": "We have no test on bands as narrow as its holes', whose masses depend strongly on the functional, and whose real carriers often hop as small polarons, while in our tests the electrons' masses of 12 semiconductors were 8% off HSE06's."}, "notes": ["A carrier's mass is the harmonic mean over directions.", "The distance to the next band is the least at one k-point, among the states within 0.1 eV of the edge.", "Coordinates of k are in the reciprocal axes of the conventional cell.", "The remaining notes are on the crystal's structure and ground state.", "The gap in r²SCAN is typically 20 to 30% too narrow, by our tests."], "values": {"electron_mass_mₑ": 0.43, "electron_masses_by_direction_mₑ": {"at 3° from a": 0.38, "along b": 0.39, "at 3° from the normal to the ab plane": 0.57}, "electron_density_of_states_mass_mₑ": 0.43, "effective_density_of_conduction_states_at_300_K_per_cm3": 7.1e+18, "conduction_bottom_at": "Γ", "distance_to_the_next_conduction_band_eV": 3.09, "hole_mass_mₑ": 3.5, "hole_masses_by_direction_mₑ": {"along b": 1.5, "at 6° from a": 6.0, "at 6° from the normal to the ab plane": 38}, "hole_density_of_states_mass_mₑ": 8.1, "effective_density_of_valence_states_at_300_K_per_cm3": 5.8e+20, "valence_top_at": "near k = (0.24, 1, −0.23)", "distance_to_the_next_valence_band_eV": 0.19}, "structure": {"cell": {"a": 5.403, "b": 9.171, "c": 6.528, "beta": 108.76}, "sites": [["K", "4g", 0, 0.1765, 0], ["Zn", "4h", 0, 0.3348, 0.5], ["Te", "2c", 0, 0, 0.5], ["O", "4i", 0.2405, 0, 0.3322], ["O", "8j", 0.2139, 0.1543, 0.6739]], "relaxed_in": "r²SCAN", "starting_structure": "a calculated one, made by putting other elements into a structure from the Materials Project or the Crystallography Open Database and relaxing it with the learned potential PET-OMat"}, "ground_state": {"method": "r²SCAN", "program": "dft", "energy_above_hull_meV_per_atom": 2, "magnetic_order": "none"}, "run_times": {"this_property": ["r²SCAN single point with band energies, 2 runs (11 atoms, 63 k-points): 5 s (bands at 1 k-point) and 17 s (bands at 107 k-points) on 4 vCPUs (Intel Xeon).", "r²SCAN single point with band energies, 4 runs (11 atoms, 63 k-points): from 12 s (bands at 285 k-points) to 26 s (bands at 320 k-points) on 16 vCPUs, summing to 74 s.", "BoltzTraP2, band interpolation and Boltzmann transport (11 atoms, 4 bands, 613 irreducible k-points): 9 s on 4 vCPUs (AMD EPYC).", "Together these used 22 vCPU-minutes."]}}